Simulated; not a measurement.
{"film": "amorphous In–Ga–Zn oxide (In:Ga:Zn = 4:2:3)", "defect": "one H in an oxygen vacancy", "method": "Plane-wave PAW DFT in VASP 6.6.1, with the potentials In_d, Ga_d_GW, Zn, O and H, at 450 eV, in a periodic amorphous cell of about 72 metal atoms, made self-consistent at the one k-point (¼, ¼, ¼). Each run begins with a rough one in PBEsol, which in a charged cell gives a BRMIX warning, as it starts from neutral atoms. Every run is a single point at a structure that r²SCAN relaxed in our DFT code, in a cell that a learned potential had quenched. A defect's structure is a minimum from a search about one site. It needn't be the lowest there, nor its charge the stable one. The cell has one defect for about 100 O, and a uniform background cancels any charge. Its O are matched to the perfect film's by the least movement, which also names any vacant site, and a distance from the defect is from the nearest of that site and its H. r²SCAN and LAK are meta-GGAs, and HSE06 is a screened hybrid. A shift is a core electron's binding energy, as XPS sees it, less its element's mean in the perfect cell. An initial-state shift has no hole, and is that of the depth of r²SCAN's 1s level, for the metals too. A shift with the hole comes from the cost in total energy of taking an electron from one atom's O 1s, In 3d, Ga 2p or Zn 2p shell and out of the cell, while the valence electrons relax, without spin, and the atoms and the other core electrons are held. That cost less the 1s level's depth is set against its mean over eight O, or two atoms of that metal, drawn at random from the perfect cell, and the difference is added to the initial-state shift. A defect's cell is aligned with the perfect one on the levels of the half of the atoms that lie furthest from the defect. The atoms described are any hydroxyl's O, the nearest metal to any H on metal and, where electrons are trapped, the nearby metal or pair of metals whose spheres gain most s electrons in r²SCAN. Beside an H, those must also match the metals that hold the electrons in our DFT code. If that leaves no O or no metal, the most changed one is added, which is that within 4 Å whose 1s level the defect moves most, up or down. In, Ga and Zn count as bonded to O within 2.65, 2.35 and 2.5 Å, and to H within 2.45, 2.2 and 2.25, and H to O within 1.3.", "film's_making": "The film is modelled by 6 cubic, periodic and stoichiometric cells of 168 atoms, with no surface and no hydrogen of their own. A learned potential cooled each from a melt, at 10 K/ps from 1,900 to 700 K, at no pressure. 2 more of this film's cells were dropped for beginning to crystallise. r²SCAN relaxed the cells to zero pressure, though a cube keeps a shear stress of about 1 GPa, and aged them: it put a vacancy (neutral, and +2) or a proton at each O, or a hydride beside each metal atom, relaxed, undid that and relaxed again, and kept any form that was over 0.04 eV lower with no O–O or metal–metal bond. A wider search can still find lower ones. A sputtered or ALD film isn't made so, and its structure may differ.", "known_errors": "An initial-state shift can have the wrong sign beside a defect: in our first 450 or so defects, r²SCAN's hole added 0.4 to 1.0 eV at a hydroxyl, and took 0.3 to 1.0 eV from a metal with trapped electrons, 0.2 ± 0.1 from a hydride's metal and 0.1 ± 0.2 from an O beside a vacancy. Beside a charged defect that was alone, with no free carriers, the shifts would be roughly 0.2 eV higher for each positive charge and lower for each negative one, which can be 100% of them, and that isn't added. The few drawn atoms leave the zero of the shifts with a hole unsure by about 0.04 eV, or 8% of a shift of 0.5 eV. In five defects' cells, a cutoff of 600 eV or four k-points moved r²SCAN's shifts by at most 0.01 eV, or 2% of their mean size. Between gases, such shifts were within about 5% of those of PySCF with all electrons, though each metal had only two or three gases. No larger cell was tried, and no second code has repeated a film.", "lab_check": "Against hydroxyls' measured O 1s shifts in eight crystalline hydroxides and oxyhydroxides, r²SCAN's were 14% (0.16 eV) off on average, mostly too small, which passes our bar of 25%. LAK's and HSE06's were 12% off. In amorphous InGaZnO₄, ZnGa₂O₄ and ZnAl₂O₄, seven separations of O 1s from a metal's line, less the same in that metal's own oxide, were 92% (0.23 eV) off in r²SCAN, which misses that bar, though the sources themselves scatter by 0.1 to 0.3 eV. The shifts of metal–metal bonds in GaSe and InSe had the right sign and were 33% too small, but are too few for a test. No shift at a vacancy or a hydride was checked.", "series": "XPS shifts: single H atoms in oxygen vacancies in amorphous In–Ga–Zn oxide (In:Ga:Zn = 4:2:3)", "cell": {"name": "cell 1, site 167", "atoms_with_no_defect": "In32 Ga16 Zn24 O96", "side_Å": 12.83, "film's_density_g/cm³": 6.04}, "charge": "+1", "hydrogen_is": "H on metal", "metals_about_the_vacant_site_in_the_perfect_film": "In2Ga", "atoms_within_4_Å_of_the_defect_or_described_below,_by_their_numbers_in_this_cell,_xyz_in_Å": "the vacant site: 0.09 0.07 0.14; H 167: 0.00 0.00 0.00; Ga 38: 1.46 0.30 -0.69; In 27: -1.43 -1.22 -0.42; O 88: 2.28 1.16 0.73; O 160: -0.81 1.75 1.99; O 111: -0.92 -0.95 -2.49; O 125: 0.36 -2.80 -0.24; O 90: -1.16 2.17 -1.44; O 105: 2.45 -1.19 -0.90; O 128: 1.38 1.12 -2.33; In 10: 0.40 0.52 3.02; O 141: -2.59 -0.56 1.45; In 11: -0.78 3.08 0.41; Ga 33: 2.07 -2.40 0.42; O 157: 2.18 -1.52 2.07; O 153: -0.29 -1.43 3.18; In 30: -0.66 1.03 -3.18; O 142: -3.26 0.07 -1.04; Zn 70: -2.75 1.34 1.92; O 150: -2.15 -2.95 0.46; Ga 35: -2.99 1.92 -1.39; O 130: -2.92 2.65 0.51", "atoms": [{"line": "O 1s of atom 160", "is": "the most changed O within 4 Å", "neighbours_(and_how_many_O_each_metal_has)": "Zn at 1.99 Å (5 O), In at 2.01 Å (4 O), In at 2.07 Å (5 O)", "from_the_defect_Å": 2.66, "in_the_perfect_film": "Zn at 2.05 Å (4 O), In at 2.16 Å (5 O), In at 2.18 Å (5 O), In at 2.26 Å (5 O)", "moved_from_there_Å": 0.43, "initial-state_shift_in_r²SCAN_eV": -0.35, "of_which_the_change_from_the_perfect_film_eV": -0.58, "shift_with_the_hole_eV": {"r²SCAN": -0.36, "LAK": -0.35, "HSE06": -0.35}}, {"line": "Ga 2p of atom 38", "is": "the nearest metal to an H on metal", "neighbours": "O at 1.81, 1.83 and 1.85 Å; H at 1.64 Å; nearest metal Ga at 2.99 Å", "from_the_defect_Å": 1.63, "in_the_perfect_film": "O at 1.81, 1.82, 1.84 and 1.87 Å; nearest metal Ga at 3.01 Å", "moved_from_there_Å": 0.21, "initial-state_shift_in_r²SCAN_eV": 0.36, "of_which_the_change_from_the_perfect_film_eV": 0.36, "shift_with_the_hole_eV": {"r²SCAN": 0.17, "LAK": 0.18, "HSE06": 0.19}}], "other_atoms_within_4_Å": {"columns": "the atom (and its neighbours), its distance from the defect in Å, its initial-state shift in r²SCAN, and the change in that from the perfect film, in eV", "rows": ["In 27 (5 O and 1 H, was 6 O) 1.92 0.49 0.43", "O 88 (In2Ga) 2.52 0.25 -0.01", "O 111 (In3) 2.82 -0.33 0.04", "O 125 (InGa2Zn) 2.83 0.20 -0.08", "O 90 (In2Ga) 2.85 -0.48 0.03", "O 105 (Ga2Zn) 2.87 -0.13 -0.01", "O 128 (In3Ga) 2.93 0.37 -0.05", "In 10 (4 O, was 5 O) 2.93 0.24 0.02", "O 141 (In2Zn2) 3.02 -0.20 -0.06", "In 11 (5 O) 3.15 -0.10 -0.27", "Ga 33 (4 O) 3.18 -0.18 -0.06", "O 157 (InGa2, was In2Ga) 3.26 0.17 -0.13", "O 153 (In2Ga) 3.41 -0.12 -0.24", "In 30 (6 O) 3.41 -0.08 -0.05", "O 142 (InGa2Zn) 3.42 0.11 -0.04", "Zn 70 (5 O, was 4 O) 3.58 -0.42 -0.25", "O 150 (InGaZn) 3.68 -0.48 -0.18", "Ga 35 (5 O) 3.82 -0.32 -0.06", "O 130 (In2GaZn) 3.98 -0.15 -0.08"]}, "initial-state_shifts_in_r²SCAN_of_the_cell's_95_O": {"mean_change_from_the_perfect_film_of_the_13_within_4_Å_eV": -0.11, "greatest_eV": {"here": 1.13, "at_the_same_sites_in_the_perfect_film": 0.69}, "number_over_+0.8_eV": {"here": 1, "at_the_same_sites_in_the_perfect_film": 0}}, "rough_addition_to_the_shifts_beside_the_defect_if_it_were_alone,_with_no_background_or_free_carriers,_as_a_point_charge_in_the_film's_calculated_static_permittivity_eV": 0.2, "mean_seconds_for_one_hole_on_16_vCPUs,_with_the_last_two_starting_from_r²SCAN's_orbitals": {"the start in PBEsol": 294, "r²SCAN": 418, "LAK": 580, "HSE06": 2914}, "run_times": ["r²SCAN ground state, with core levels and field gradients, in VASP, 2 runs (168 atoms): 425 to 987 s each on 16 vCPUs (AMD EPYC, Intel Xeon).", "single points with a core hole in r²SCAN, then LAK, then HSE06, in VASP, 2 runs (168 atoms): 4,195 to 4,222 s each on 16 vCPUs (Intel Xeon).", "LAK ground state, with core levels and field gradients, in VASP (168 atoms): 1,263 s on 16 vCPUs (AMD EPYC).", "HSE06 ground state, with core levels and field gradients, in VASP (168 atoms): 4,028 s on 16 vCPUs (AMD EPYC)."]}